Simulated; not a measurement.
{"formula": "KNbO3", "space_group": "Amm2", "property": "infrared spectrum", "method": {"name": "r²SCAN, from the harmonic vibrations at Γ and the Born charges", "program": "dft", "known_error": "In our tests of r²SCAN on 200 measured infrared and Raman lines of 41 crystals, half of the frequencies were within 1.6% and nine in ten within 7%, soft ones worst, but no intensity was compared with a measurement."}, "notes": ["Only a few kinds of bond are examined in naming a mode's motion, so it may also stretch others.", "The lines are at their harmonic, transverse frequencies, and a negative one is imaginary. Stability away from Γ wasn't calculated. Intensities are areas, averaged over directions and for a mole of the formula as it's written. A relative one has the largest as 100, and is null where symmetry forbids the line. Brackets give the direction of the field that is absorbed. Only the main shares of the kinetic energy are given.", "The remaining notes are on the crystal's structure and ground state.", "The gap in r²SCAN is typically 20 to 30% too narrow, by our tests."], "caution": "Some of these results are doubtful; see the notes after them.", "structure": {"cell": {"a": 3.966, "b": 5.716, "c": 5.742}, "sites": [["K", "2a", 0, 0, 0], ["Nb", "2b", 0.5, 0, 0.4854], ["O", "2a", 0, 0, 0.5226], ["O", "4e", 0.5, 0.2463, 0.2703]], "relaxed_in": "r²SCAN", "starting_structure": "a measured one from the Crystallography Open Database"}, "values": {"infrared_active_lines": 11, "strongest_line_cm-1": null, "its_intensity_km_per_mol": null, "total_intensity_km_per_mol": 9306, "highest_polar_longitudinal_frequency_cm-1": 826, "lines": [{"frequency_cm-1": -40, "symmetry": "B1 (∥ a)", "relative_intensity": 100, "raman_active": true, "kinetic_energy": "O 60%, Nb 39%", "motion": "stretches Nb–O"}, {"frequency_cm-1": 184, "symmetry": "B2 (∥ b)", "relative_intensity": 1, "raman_active": true, "kinetic_energy": "K 78%"}, {"frequency_cm-1": 187, "symmetry": "A1 (∥ c)", "relative_intensity": 1, "raman_active": true, "kinetic_energy": "K 78%, Nb 16%"}, {"frequency_cm-1": 188, "symmetry": "B1 (∥ a)", "relative_intensity": 5, "raman_active": true, "kinetic_energy": "K 77%"}, {"frequency_cm-1": 256, "symmetry": "B2 (∥ b)", "relative_intensity": 15, "raman_active": true, "kinetic_energy": "O 90%"}, {"frequency_cm-1": 271, "symmetry": "B2 (∥ b)", "relative_intensity": 42, "raman_active": true, "kinetic_energy": "O 77%, Nb 23%"}, {"frequency_cm-1": 277, "symmetry": "A2", "relative_intensity": null, "raman_active": true, "kinetic_energy": "O 100%"}, {"frequency_cm-1": 291, "symmetry": "A1 (∥ c)", "relative_intensity": 22, "raman_active": true, "kinetic_energy": "O 85%, Nb 15%"}, {"frequency_cm-1": 294, "symmetry": "A1 (∥ c)", "relative_intensity": 20, "raman_active": true, "kinetic_energy": "O 85%, Nb 15%"}, {"frequency_cm-1": 497, "symmetry": "B1 (∥ a)", "relative_intensity": 30, "raman_active": true, "kinetic_energy": "O 100%", "motion": "stretches Nb–O"}, {"frequency_cm-1": 535, "symmetry": "B2 (∥ b)", "relative_intensity": 50, "raman_active": true, "kinetic_energy": "O 99%", "motion": "stretches Nb–O"}, {"frequency_cm-1": 603, "symmetry": "A1 (∥ c)", "relative_intensity": 41, "raman_active": true, "kinetic_energy": "O 98%", "motion": "stretches Nb–O"}]}, "measured": ["The measured highest Raman-active phonon that isn't an LO mode is about 602 cm⁻¹, at room temperature, by Raman scattering, on a polycrystal (Zhang et al., Nanomaterials, 2021).", "A measured frequency includes anharmonicity, which a harmonic one leaves out, and a mode that the measurement doesn't see can lie higher."], "ground_state": {"method": "r²SCAN", "program": "dft", "energy_above_hull_meV_per_atom": 0, "magnetic_order": "none"}, "notes_on_the_results": {"notes": ["By symmetry, the optical modes are A2, seen in Raman spectra alone; and 4A1 + 3B1 + 4B2, seen in both Raman and infrared spectra.", "The mode at 40i cm⁻¹ would give the strongest line if its frequency were real.", "The Born charges, as means over directions and each element's atoms, are 1.15 for K, 7.75 for Nb and −2.96 for O. A line's dipole needn't follow from the mean Born charges, since their principal values run from −6.68 to −1.40 for O."]}, "run_times": {"this_property": ["r²SCAN DFPT Γ-point phonons, permittivity and Born charges with their ground state (5 atoms, 128 k-points, further k-points of its own for the field's response): 42 s on 4 vCPUs (Intel Xeon Platinum 8259CL).", "r²SCAN DFPT Γ-point phonons with their ground state (5 atoms, 600 k-points): 29 s on 4 vCPUs (Intel Xeon 6975P-C).", "Together these used 4.7 vCPU-minutes."]}}